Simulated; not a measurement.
{"material": "amorphous La₅₀Ta₁₉Hf₁₇Bi₁₄ oxide", "nominal_atomic_percent": {"Bi": 5.05, "Hf": 6.13, "La": 18.02, "O": 63.96, "Ta": 6.85}, "how_its_cells_were_made": "The learned potential PET-MAD-S 1.6 cooled 6 melts of about 100 atoms (starting temperature 3600 to 4300 K) at 79 to 95 K/ps, with its pressure corrected to DFT's, to 45% of their starting temperature, and then to 300 K in a few ps. VASP, in r²SCAN+rVV10 without spin, then relaxed each glass's atoms and volume at 0 K. Springs kept the hot anions from pairing. So fast a quench leaves more disorder than a real glass has, and the composition may really crystallise or unmix.", "cell": "Number 3 of 6. One cell's values scatter about the glass's.", "atoms_in_the_cell": {"Bi": 5, "Hf": 6, "La": 18, "O": 64, "Ta": 7}, "structure": {"method": "A learned potential's quench, last relaxed in r²SCAN+rVV10 by our DFT code.", "cubic_cell_side_angstrom": 11.479, "positions_angstrom": {"Bi": [[11.2, 8.75, 0.92], [3.54, 6.57, 7.57], [6.4, 9.57, 4.3], [2.61, 9.51, 2.53], [3.5, 4.58, 11.16]], "Hf": [[9.09, 6.66, 10.82], [2.04, 3.31, 6.3], [3.07, 3.13, 2.58], [8.41, 6.66, 2.86], [7.47, 0.77, 6.28], [11.29, 0.99, 7.04]], "La": [[10.02, 9.61, 4.34], [11.07, 4.48, 1.55], [1.72, 9.46, 6.16], [5.8, 4.07, 4.48], [10.84, 3.41, 9.43], [10.0, 9.73, 8.74], [5.43, 9.98, 8.38], [1.99, 9.89, 9.76], [11.15, 6.46, 6.98], [9.59, 3.39, 4.94], [2.21, 6.23, 4.06], [10.29, 0.71, 0.82], [7.02, 4.02, 0.45], [7.22, 9.87, 0.58], [7.59, 4.13, 8.02], [4.58, 0.98, 0.17], [4.37, 1.89, 8.26], [4.11, 0.75, 4.76]], "O": [[8.81, 11.21, 10.74], [0.25, 11.23, 5.26], [9.73, 8.61, 10.81], [8.78, 5.6, 1.02], [7.44, 7.76, 11.24], [9.77, 5.48, 3.64], [4.98, 2.15, 2.81], [10.75, 2.22, 2.9], [7.76, 2.81, 3.03], [3.48, 10.0, 4.35], [9.48, 1.17, 6.02], [11.33, 11.04, 2.68], [6.51, 7.95, 2.39], [0.94, 4.88, 5.67], [1.08, 4.75, 10.8], [4.66, 6.26, 4.2], [7.44, 5.58, 10.0], [2.78, 1.34, 6.5], [9.36, 8.37, 2.27], [5.2, 8.84, 10.59], [6.79, 1.76, 0.72], [6.9, 1.88, 8.07], [0.81, 2.55, 7.87], [11.03, 6.63, 0.32], [2.87, 2.56, 0.68], [9.67, 4.28, 7.16], [1.8, 7.83, 11.09], [8.0, 7.66, 4.73], [10.41, 5.85, 9.44], [5.63, 11.1, 1.86], [3.31, 8.83, 8.03], [8.85, 7.61, 7.57], [6.33, 7.63, 8.41], [3.58, 3.94, 7.41], [6.33, 0.12, 10.11], [6.5, 0.61, 4.41], [9.98, 1.1, 8.67], [7.32, 2.88, 5.8], [0.55, 10.8, 7.94], [0.21, 10.58, 11.14], [4.36, 6.12, 9.6], [1.99, 7.24, 6.1], [4.2, 4.74, 2.12], [1.74, 5.94, 8.54], [2.19, 1.23, 3.18], [5.91, 8.73, 6.2], [3.59, 7.67, 2.21], [3.63, 0.09, 9.62], [5.4, 0.22, 6.74], [8.34, 11.42, 2.25], [10.6, 2.81, 0.14], [0.28, 8.09, 8.9], [8.32, 2.78, 10.03], [10.97, 8.63, 6.11], [8.06, 10.34, 5.38], [7.93, 11.01, 8.02], [3.38, 3.38, 4.66], [0.35, 2.26, 5.33], [5.46, 6.06, 0.44], [1.18, 8.45, 3.58], [6.78, 5.4, 2.81], [4.99, 3.18, 10.44], [1.53, 4.41, 2.69], [6.77, 5.67, 6.35]], "Ta": [[7.98, 0.94, 9.47], [6.92, 1.19, 2.56], [5.88, 7.12, 10.23], [0.78, 6.58, 10.11], [7.3, 7.43, 6.58], [0.44, 1.03, 3.79], [5.16, 6.58, 2.37]]}}, "density": {"method": "The volume that VASP's r²SCAN+rVV10 gave after the learned potential's quench.", "known_error": "It was 4% from the measured density (root mean square) in 45 oxide glasses and dense films.", "g_per_cm3": 7.58}, "thermal_conductivity": {"method": "Calculated by the harmonic theory of Allen and Feldman, in r²SCAN+rVV10 without spin, by our plane-wave PAW DFT code. That relaxed the cell's atoms again at its volume, to 0.003 eV/Å, and found its force constants by perturbation theory, at 500 eV and Γ. They were interpolated to 4×4×4 wavevectors, with the long-ranged forces of the Born charges. A mode's diffusivity sums its couplings to the others by the heat flux, and we gave that sum's delta function a Gaussian's standard deviation of 0.9 meV, which is four spacings of the lower half of the modes. The modes have Bose–Einstein statistics, and the structure is frozen at every temperature. Anharmonicity, the long free paths of sound waves, any electrons' heat and a film's interfaces are left out.", "known_error": "It usually reads low, and it failed its check on films. For about 55 bulk oxide glasses at room temperature, it gave a median 0.8 of the measured value, and 0.65 to 1.1 for eight in ten. About a quarter of those were measured as diffusivities, which we multiplied by our own heat capacities. For 19 oxide and nitride films the median was 0.8 too, but that range was 0.5 to 1.6, and it predicted the changes between one laboratory's films no better than assuming none. In–Zn and In–Ga–Zn oxides read 0.45 to 0.75, and no oxide of Hf or Zr could be checked. Other temperatures are nearly unchecked, and the cold values can be much lower still, as Si₃N₄'s was at 100 K.", "cautions": ["Some of these results are doubtful; see the notes after them."], "at_300_k_w_per_m_k": 0.707, "along_x_y_and_z_at_300_k_w_per_m_k": [0.683, 0.733, 0.707], "by_temperature_w_per_m_k": {"100 K": 0.388, "150 K": 0.515, "200 K": 0.604, "250 K": 0.665, "300 K": 0.707, "400 K": 0.758, "500 K": 0.786, "600 K": 0.802}, "notes_on_the_results": {"cautions": ["In this cell, the Bragg reflections are near or over our limit for a glass, so there may be some crystalline order."]}}, "dielectric_response": {"method": "Perturbation theory in r²SCAN+rVV10 by our DFT code, on a shifted 2×2×2 mesh, with the ions' part from the harmonic modes at Γ. One soft mode can dominate that part in a cell.", "known_error": "These weren't themselves checked against measurements. In 356 oxide cells both constants were a median 2% above those of a method in VASP, whose static constant erred by about 25% against measured oxides. That one was 1.6 to 1.8 times too high for five of nine films with much La or Zr, and only 0.4 to 0.6 of the four highest measured constants, those of Nb₂O₅, SrTa₂O₆, LaLuO₃ and a bismuth borate.", "electronic_dielectric_constant": 4.47, "static_dielectric_constant": 28.3, "mean_born_charges_e": {"Bi": 3.99, "Hf": 4.93, "La": 4.21, "O": -2.58, "Ta": 5.7}}, "run_times": ["r²SCAN+rVV10 relaxation, perturbation theory with a field and Allen–Feldman sums in our DFT code (100 atoms): 810 s on 16 vCPUs (AMD EPYC)."]}